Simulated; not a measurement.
{"formula": "Pt8Ga2Ge", "space_group": "C2/m", "property": "relaxed structure and formation energy", "method": {"name": "r²SCAN", "program": "our DFT code", "known_error": "On alloys and other crystals with few anions or none in our tests, it missed measured formation enthalpies by 0.05 eV per atom and volumes by 1.5% on average. Its competing phases and elements may have used any of our builds. Put on one zero, their energies agreed within 0.13 meV per atom in nine of ten, but about one magnetic run in fifty ended in another state."}, "notes": ["A learned potential took the relaxation's first steps, and DFT finished it. No distortion of lower symmetry was looked for, except any that an order of spins or orbitals brings, so the crystal may be unstable against one.", "The values with spin–orbit coupling rest on a further run, with no atom moved. All the others leave it out. In our tests on six compounds, our DFT code and VASP differed by 0.01 eV per atom on average in the coupling's effect on the formation energy.", "The hull is built from a list of measured and predicted phases of these elements, in the same method. Most of those were relaxed by a learned potential and then loosely by DFT, which in a few left the potential's cell as it was.", "In our tests the cohesive energies of 22 transition metals missed by 0.4 eV per atom on average, and a compound carries its elements' errors in proportion.", "The states at the Fermi level are averaged over about 0.1 eV.", "A label such as Pt1 counts that element's sites, in the structure's order.", "The formation energy is relative to fcc Pt, α-Ga and diamond Ge.", "Our list of phases has no other structure of this formula, so none was compared."], "structure": {"cell": {"a": 16.227, "b": 3.965, "c": 5.538, "beta": 105.86}, "sites": [["Pt", "4i", 0.1063, 0, 0.4208], ["Pt", "4i", 0.1482, 0, 0.964], ["Pt", "4i", 0.2822, 0, 0.6955], ["Pt", "4i", 0.477, 0, 0.2518], ["Ga", "4i", 0.3182, 0, 0.2758], ["Ge", "2a", 0, 0, 0]], "relaxed_in": "r²SCAN", "before_relaxation": {"source": "a calculated one from the Alexandria database", "space_group": "C2/m", "cell": {"a": 16.256, "b": 4.024, "c": 5.582, "beta": 105.67}, "sites": [["Pt", "4i", 0.105, 0, 0.4259], ["Pt", "4i", 0.1492, 0, 0.9672], ["Pt", "4i", 0.2834, 0, 0.694], ["Pt", "4i", 0.4764, 0, 0.2509], ["Ga", "4i", 0.3172, 0, 0.2725], ["Ge", "2a", 0, 0, 0]]}}, "values": {"formation_energy_eV_per_atom": -0.394, "energy_above_hull_meV_per_atom": 72, "cohesive_energy_eV_per_atom": 5.39, "band_gap_eV": 0.0, "states_at_fermi_level_per_eV_per_atom": 0.42, "unenhanced_sommerfeld_coefficient_mJ_per_K2_per_mol_of_atoms": 0.99, "density_g_per_cm3": 17.18, "volume_Å3_per_atom": 15.58, "magnetic_order": "none", "formation_energy_with_spin_orbit_eV_per_atom": -0.352, "band_gap_with_spin_orbit_eV": 0.0, "states_at_fermi_level_with_spin_orbit_per_eV_per_atom": 0.41, "dimensions_of_bonding": 3, "is_polar": false, "nearest_neighbours_Å": {"Pt–Ge": 2.47, "Pt–Ga": 2.53}, "neighbours": {"Pt1": "1 Ge at 2.49 Å, 2 Ga at 2.67 Å and 9 Pt at 2.79 to 3.22 Å", "Pt2": "1 Ge at 2.47 Å, 3 Ga (2 at 2.53 and 1 at 2.83 Å) and 7 Pt at 2.76 to 2.95 Å", "Pt3": "4 Ga (1 at 2.55, 2 at 2.60 and 1 at 3.11 Å) and 8 Pt at 2.76 to 2.95 Å", "Pt4": "2 Ge at 2.51 Å, 1 Ga at 2.62 Å and 8 Pt at 2.64 to 3.22 Å", "Ga": "10 Pt at 2.53 to 3.11 Å", "Ge": "8 Pt (2 at 2.47, 2 at 2.49 and 4 at 2.51 Å) [cube]"}, "shortest_distances_of_other_pairs_Å": {"Ga–Ga": 3.8, "Ge–Ge": 3.96}, "lowest_mixture_of_other_formulas": [{"formula": "Pt3Ga", "space_group": "P4/mbm", "share_of_atoms": 0.727, "formation_energy_eV_per_atom": -0.48, "structure_is_from": "the Materials Project"}, {"formula": "Pt2Ge", "space_group": "I4/mmm", "share_of_atoms": 0.273, "formation_energy_eV_per_atom": -0.428, "structure_is_by_analogy": true}], "energy_above_that_mixture_meV_per_atom": 72}, "notes_on_the_results": {"notes": ["No lower state came from starting with parallel spins."]}, "run_times": {"relaxation_and_ground_state": ["The learned potential PET-MAD, first guess at the structure, which DFT may not use (11 atoms): 16 s on 4 vCPUs (AMD EPYC).", "Our DFT code, r²SCAN single point, 2 runs (11 atoms): 18 s (200 k-points, light settings) and 23 s (64 k-points, spin-polarised) on 4 vCPUs (Intel Xeon).", "Our DFT code, r²SCAN single point, 3 runs (11 atoms): from 9 s to 18 s (both of those: 200 k-points, spin-polarised, light settings) on 16 vCPUs (Intel Xeon), summing to 45 s.", "Our DFT code, r²SCAN relaxation, 2 runs (11 atoms, 5 steps): 14 s (240 k-points) and 37 s (560 k-points) on 16 vCPUs (Intel Xeon).", "Our DFT code, r²SCAN single point with band energies (11 atoms, 240 k-points, bands at 372 k-points): 20 s on 16 vCPUs (Intel Xeon).", "Our DFT code, r²SCAN single point with density of states (11 atoms, 120 k-points, 960-point k-mesh for the density of states): 30 s on 16 vCPUs (Intel Xeon).", "Our DFT code, r²SCAN+SOC single point with density of states (11 atoms, 120 k-points, 960-point k-mesh for the density of states): 70 s on 16 vCPUs (Intel Xeon).", "Together these used 61 vCPU-minutes."]}}